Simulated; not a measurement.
{"formula": "HfMo2Al2", "space_group": "P4/mbm", "property": "electric field gradients and quadrupole couplings", "method": {"name": "r²SCAN", "program": "dft", "known_error": "In our tests on 74 crystals, 83 quadrupole couplings of various elements lay typically 10% from the measured ones, and within 25% four times in five, though small ones can be far off."}, "notes": ["The gradients are for atoms at rest. Vzz is the tensor's principal value of largest size. A coupling is the size of eQVzz/h, for the isotope's tabulated quadrupole moment Q (Stone, IAEA, INDC(NDS)-0833, 2021).", "Spin–orbit coupling is left out, which can move the gradients at and beside Hf. In our tests it moved some heavy elements' by next to nothing, and Bi's in Bi₂Se₃ by over half."], "caution": "Some of these results are doubtful; see the notes after them.", "structure": {"cell": {"a": 6.941, "c": 3.396}, "sites": [["Hf", "2a", 0, 0, 0], ["Mo", "4h", 0.1732, 0.6732, 0.5], ["Al", "4g", 0.3751, 0.8751, 0]], "relaxed_in": "r²SCAN", "starting_structure": "a calculated one from the Alexandria database"}, "values": {"sites": {"Hf": {"Vzz_1e21_V_per_m2": -3.94, "asymmetry": 0.0, "isotope": "177Hf", "quadrupole_coupling_size_MHz": 321, "highest_NQR_line_MHz": 68.8}, "Mo": {"Vzz_1e21_V_per_m2": -9.6, "asymmetry": 0.07, "isotope": "95Mo", "quadrupole_coupling_size_MHz": 5.11, "highest_NQR_line_MHz": 1.53}, "Al": {"Vzz_1e21_V_per_m2": 0.54, "asymmetry": 0.23, "Vzz_axis": "along c", "isotope": "27Al", "quadrupole_coupling_size_MHz": 1.93, "highest_NQR_line_MHz": 0.572}}}, "ground_state": {"method": "r²SCAN", "program": "dft", "energy_above_hull_meV_per_atom": 84, "magnetic_order": "none"}, "notes_on_the_results": {"notes": ["By Löwdin's projections, Al's p orbital along the axis of Vzz holds 0.77 electrons, and the two across it 0.78 each on average. These counts move charge from anions to cations, so they compare only between sites with like neighbours, and to about 0.03 electron. In our tests an imbalance of under 0.2 electron followed the gradient poorly.", "At Hf and Mo, a coarser mesh of k-points may change the gradient by up to a quarter, or by 0.04 × 10²¹ V/m² where it is small."]}, "run_times": {"this_property": ["r²SCAN single point with electric field gradients (10 atoms, 2,400 k-points): 15 s on 16 vCPUs (AMD EPYC).", "r²SCAN single point with electric field gradients (10 atoms, 1,176 k-points): 26 s on 4 vCPUs (AMD EPYC).", "r²SCAN single point (10 atoms, 500 k-points): 19 s on 4 vCPUs (AMD EPYC).", "Together these used 7.0 vCPU-minutes."]}}